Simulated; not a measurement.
{"formula": "C5H10N2O2", "space_group": "P2_1/c", "property": "spin–orbit splittings at the band edges", "method": {"name": "r²SCAN with spin–orbit coupling", "program": "dft", "known_error": "In our tests on 11 semiconductors with no atom heavier than tellurium, r²SCAN's split-off energies were typically 5% under the measured ones (in Carrier and Wei, arXiv:cond-mat/0403409), while its gaps are usually too narrow, and its spin splittings have had only one test against measurement (Sakano et al., arXiv:1205.3005)."}, "notes": ["The bands, and so the gap, were made self-consistent with spin–orbit coupling, with no atom moved.", "The crystal has an inversion, which with time reversal keeps every level twofold, so no band's spins are split.", "Coordinates of k are in the reciprocal axes of the conventional cell.", "The remaining notes are on the crystal's structure and ground state.", "In a crystal of molecules, the gap in r²SCAN+rVV10 was typically 35 to 45% narrower than by G₀W₀ in our tests."], "structure": {"cell": {"a": 6.384, "b": 9.417, "c": 11.885, "beta": 114.98}, "sites": [["C", "4e", -0.0005, 0.032, 0.1934], ["C", "4e", 0.2402, 0.5014, 0.7918], ["C", "4e", 0.3333, 0.5506, 0.1277], ["C", "4e", 0.426, 0.0846, 0.2727], ["C", "4e", 0.4299, 0.0474, 0.1488], ["H", "4e", 0.0158, 0.509, 0.4], ["H", "4e", 0.044, 0.644, 0.3042], ["H", "4e", 0.0319, 0.6396, 0.0101], ["H", "4e", 0.1296, 0.0319, 0.7923], ["H", "4e", 0.2562, 0.7614, 0.0953], ["H", "4e", 0.2505, 0.0219, 0.3842], ["H", "4e", 0.2781, 0.6143, 0.7899], ["H", "4e", 0.4086, 0.257, 0.0986], ["H", "4e", 0.3938, 0.1985, 0.2746], ["H", "4e", 0.4562, 0.1328, -0.0006], ["O", "4e", 0.2707, 0.0745, 0.5995], ["O", "4e", 0.4384, 0.5789, 0.6201], ["N", "4e", 0.1952, 0.6603, 0.0754], ["N", "4e", 0.4313, 0.155, 0.0771]], "relaxed_in": "r²SCAN+rVV10", "starting_structure": "a measured one from the Crystallography Open Database"}, "values": {"r²SCAN_gap_without_the_coupling_eV": 4.6, "r²SCAN_gap_with_the_coupling_eV": 4.6, "valence_top_at": "near k = (0.33, 0, −0.33)", "conduction_bottom_at": "Γ", "valence_spin_splitting_meV": 0, "valence_spin_splitting_coefficient_α_eV_Å": 0, "conduction_spin_splitting_meV": 0, "conduction_spin_splitting_coefficient_α_eV_Å": 0}, "ground_state": {"method": "r²SCAN+rVV10", "program": "dft", "energy_above_hull_meV_per_atom": 77, "magnetic_order": "none"}, "notes_on_the_results": {"notes": ["Without the coupling, neither edge is a threefold level that lies clear of the other bands, so no split-off energy is given.", "The remaining notes are on the crystal's structure and ground state.", "Its volume ends 5% smaller than in the measured structure from which it began. The calculation leaves out thermal and zero-point expansion."]}, "run_times": {"this_property": ["r²SCAN single point, 2 runs (76 atoms): 8 s (16 k-points) and 31 s (60 k-points) on 16 vCPUs (Intel Xeon).", "r²SCAN single point with band energies, 2 runs (76 atoms, 16 k-points): 19 s (bands at 15 k-points) and 36 s (bands at 68 k-points) on 16 vCPUs (Intel Xeon).", "r²SCAN+SOC single point with band energies (76 atoms, 16 k-points, with a search for the band edges over many further k-points): 44 s on 16 vCPUs (Intel Xeon).", "Together these used 37 vCPU-minutes."]}}